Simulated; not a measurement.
{"formula": "AcVOSe2", "space_group": "C2/m", "property": "relaxed structure and formation energy", "method": {"name": "r²SCAN", "program": "dft", "known_error": "On magnetic metals in our tests, it missed measured formation enthalpies by 0.08 eV per atom and volumes by 2% on average."}, "notes": ["A learned potential took the relaxation's first steps, and DFT finished it. No distortion of lower symmetry was looked for, except any that an order of spins or orbitals brings, so the crystal may be unstable against one.", "The values with spin–orbit coupling rest on a further run, with no atom moved and the spins started along c. All the others leave it out.", "The hull is built from a list of measured and predicted phases of these elements, in the same method. Most of those were relaxed by a learned potential and then loosely by DFT, which in a few left the potential's cell as it was.", "In our tests the cohesive energies of 22 transition metals missed by 0.4 eV per atom on average, and a compound carries its elements' errors in proportion.", "A label such as V1 counts that element's sites, in the structure's order.", "Our list of phases has no other structure of this formula, so none was compared.", "Actinium has no stable isotope, so this crystal is radioactive.", "r²SCAN can give a metal moments that are too large, or that the real one lacks, and can choose the wrong order."], "caution": "Some of these results are doubtful; see the notes after them.", "structure": {"cell": {"a": 11.961, "b": 4.006, "c": 8.567, "beta": 90.93}, "sites": [["Ac", "4i", 0.2308, 0, 0.7014], ["V", "2a", 0, 0, 0], ["V", "2d", 0, 0.5, 0.5], ["O", "4i", 0.3398, 0, 0.4443], ["Se", "4i", 0.0437, 0, 0.3032], ["Se", "4i", 0.3658, 0, 0.0355]], "relaxed_in": "r²SCAN", "before_relaxation": {"source": "a guess, made by putting other elements into another crystal's structure, and relaxing or resizing it with learned potentials", "space_group": "C2/m", "cell": {"a": 11.947, "b": 3.986, "c": 8.601, "beta": 90.66}, "sites": [["Ac", "4i", 0.2301, 0, 0.7019], ["V", "2a", 0, 0, 0], ["V", "2d", 0, 0.5, 0.5], ["O", "4i", 0.3407, 0, 0.4442], ["Se", "4i", 0.0444, 0, 0.303], ["Se", "4i", 0.3644, 0, 0.0342]]}}, "values": {"formation_energy_eV_per_atom": -2.225, "energy_above_hull_meV_per_atom": 16, "cohesive_energy_eV_per_atom": 5.44, "band_gap_eV": 0.0, "states_at_fermi_level_per_eV_per_atom": 0.07, "unenhanced_sommerfeld_coefficient_mJ_per_K2_per_mol_of_atoms": 0.18, "density_g_per_cm3": 7.31, "volume_Å3_per_atom": 20.52, "magnetic_order": "ferromagnetic", "kind_of_order_is_decided_in_this_method": false, "net_moment_μB_per_formula_unit": 2.0, "formation_energy_with_spin_orbit_eV_per_atom": -2.221, "band_gap_with_spin_orbit_eV": 0.0, "states_at_fermi_level_with_spin_orbit_per_eV_per_atom": 0.08, "dimensions_of_bonding": 3, "is_polar": false, "nearest_neighbours_Å": {"V–O": 1.97, "Ac–O": 2.5, "V–Se": 2.59}, "neighbours": {"Ac": "3 O (2 at 2.50 and 1 at 2.58 Å) and 6 Se at 3.24 to 3.36 Å [1 more Se at 4.05 Å]", "V1": "6 Se (4 at 2.59 and 2 at 2.64 Å) [VSe₆ octahedron, angles 79 to 101°]", "V2": "2 O at 1.97 Å (180° apart) and 4 Se at 2.67 Å [VO₂Se₄ octahedron, angles 83 to 97°]", "O": "1 V at 1.97 Å and 3 Ac (2 at 2.50 and 1 at 2.58 Å)", "Se1": "3 V (1 at 2.64 and 2 at 2.67 Å) and 3 Ac (1 at 3.28 and 2 at 3.36 Å)", "Se2": "2 V at 2.59 Å (101° apart) and 3 Ac (2 at 3.24 and 1 at 3.26 Å)"}, "shortest_distances_of_other_pairs_Å": {"Ac–V": 3.68}, "lowest_mixture_of_other_formulas": [{"formula": "Ac2Se3", "space_group": "Pnma", "share_of_atoms": 0.444, "formation_energy_eV_per_atom": -2.378, "structure_is_by_analogy": true}, {"formula": "V2O3", "space_group": "C2/c", "share_of_atoms": 0.333, "formation_energy_eV_per_atom": -2.653, "structure_is_from": "the Materials Project"}, {"formula": "V3Se4", "space_group": "C2/m", "share_of_atoms": 0.156, "formation_energy_eV_per_atom": -1.047, "structure_is_from": "the Materials Project"}, {"formula": "AcSe2", "space_group": "P2_1/c", "share_of_atoms": 0.067, "formation_energy_eV_per_atom": -2.056, "structure_is_by_analogy": true}], "energy_above_that_mixture_meV_per_atom": 16}, "notes_on_the_results": {"notes": ["The states at the Fermi level are averaged over about 0.1 eV. Its bands overlap so little that this average may be what gives it most of them, so they and the Sommerfeld coefficient are only rough.", "Opposed spins lay about as low or lower in the rougher runs, and that order may not have been relaxed in the structure by which parallel spins then gained, so the kind of order isn't decided.", "Through its 3 O and 6 Se, Ac shares faces with 2 Ac and 2 V, edges with 4 Ac and 4 V, and corners with 4 Ac and 4 V. Through its 6 Se, V1 shares faces with 2 Ac, edges with 4 Ac and 2 V, and corners with 4 Ac and 4 V (V–Se–V 126°). Through its 2 O and 4 Se, V2 shares faces with 2 Ac, edges with 4 Ac and 2 V, and corners with 4 Ac and 4 V (V–Se–V 126°).", "The formation energy is relative to fcc Ac, bcc V, O₂ molecules and trigonal Se.", "The relaxed crystal is itself among the listed phases, one built by analogy with a form of LaVOSe₂.", "A distortion to a lower symmetry strains the crystal by up to 0.8% and shifts atoms by up to 0.02 Å, which is averaged out in the structure that is given. Before that averaging, V1 has 6 Se (2 at 2.56, 2 at 2.62 and 2 at 2.64 Å).", "It has no gap, as the valence and conduction bands overlap, by at least 0.03 eV.", "With spin–orbit coupling it has no gap, as the valence and conduction bands, of both spins together, overlap by at least 0.05 eV. Without it there is none, as they overlap by at least 0.03 eV. The two overlaps come from different k-points, so a change in them needn't all be the coupling's.", "Its bands, in r²SCAN, touch or overlap only slightly, and that functional can close a real gap."]}, "run_times": {"relaxation_and_ground_state": ["The learned potential PET-OMat, first guess at the structure, which DFT may not use (10 atoms): 15 s on 4 vCPUs (Intel Xeon).", "r²SCAN single point, 2 runs (10 atoms): 87 s (48 k-points, spin-polarised) and 95 s (240 k-points, light settings) on 4 vCPUs (Intel Xeon).", "r²SCAN single point, 21 runs (spin-polarised): from 29 s (10 atoms, 240 k-points, light settings) to 13 min (20 atoms, 216 k-points) on 16 vCPUs, summing to 71 min.", "r²SCAN single point, 4 runs (20 atoms, spin-polarised): from 7.6 min (120 k-points, light settings) to 16 min (216 k-points) on 32 vCPUs (Intel Xeon), summing to 42 min.", "r²SCAN relaxation, with its SCF unconverged, 3 runs (spin-polarised): from 2.9 min (10 atoms, 240 k-points) to 27 min (20 atoms, 108 k-points, 2 steps) on 16 vCPUs, summing to 36 min.", "r²SCAN relaxation, 6 runs (spin-polarised): from 4.3 min (10 atoms, 432 k-points, 7 steps) to 30 min (20 atoms, 240 k-points, 10 steps) on 16 vCPUs, summing to 92 min.", "r²SCAN relaxation, 4 runs (20 atoms, spin-polarised): from 15 min (120 k-points, 6 steps) to 63 min (240 k-points, 7 steps) on 32 vCPUs (Intel Xeon), summing to 2.7 h.", "r²SCAN single point, with its SCF unconverged (20 atoms, 120 k-points, spin-polarised, light settings): 4.3 min on 16 vCPUs (AMD EPYC).", "r²SCAN single point with band energies, 4 runs (10 atoms, 462 k-points, spin-polarised): from 94 s (bands at 60 k-points) to 2.8 min (bands at 25 k-points) on 16 vCPUs, summing to 9.2 min.", "r²SCAN single point with density of states (10 atoms, 105 k-points, 840-point k-mesh for the density of states, spin-polarised): 49 s on 16 vCPUs (AMD EPYC).", "r²SCAN+SOC single point with density of states (10 atoms, 105 k-points, 840-point k-mesh for the density of states): 17 min on 16 vCPUs (AMD EPYC).", "r²SCAN+SOC single point with band energies (10 atoms, 105 k-points, bands at 19 k-points): 20 min on 16 vCPUs (Intel Xeon).", "Together these used 176 vCPU-hours."]}}